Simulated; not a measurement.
{"formula": "Rb2PaNp2Se6", "space_group": "C2/m", "property": "magnetic ground state among collinear orders", "method": {"name": "r²SCAN+rVV10", "program": "dft", "known_error": "On compounds of Ce, Yb and the actinides in our tests, it told rightly whether a magnet has a net moment or is an antiferromagnet in 29 of 41, and gave moments to 30 of 43 that have no magnetic order."}, "notes": ["The moments are spins alone, and a site's is that within a sphere whose radius is about 0.4 of its atom's shortest bond.", "A label such as Se1 counts that element's sites, in the structure's order.", "The values with spin–orbit coupling rest on a further run, with no atom moved and the spins started along c. All the others leave it out. A small change in an actinide's spin doesn't show that the coupling matters little.", "Few compounds of Pa have been made, so a missing competing phase is likelier than usual.", "A partly filled 5f shell has several states in r²SCAN, and a calculation can end in one that is up to 0.1 eV per atom above the lowest, with another gap and another ranking of the magnetic orders.", "The moments on protactinium and neptunium are the spins alone, without the orbital moment, which opposes the spin and is usually as large or larger. The real moments on protactinium and neptunium, and their order, may be quite different, or they may vanish.", "r²SCAN puts the filled 5f levels of protactinium and neptunium too high and the empty ones too low, so the real gap may be much wider than r²SCAN's.", "With spin–orbit coupling a gap in r²SCAN+rVV10 is usually too narrow, so it needn't be nearer the real one than the gap without."], "caution": "Some of these results are doubtful; see the notes after them.", "structure": {"cell": {"a": 7.392, "b": 12.756, "c": 8.399, "beta": 107.14}, "sites": [["Rb", "4g", 0, 0.1687, 0], ["Pa", "2c", 0, 0, 0.5], ["Np", "4h", 0, 0.3336, 0.5], ["Se", "4i", 0.2571, 0, 0.3028], ["Se", "8j", 0.2296, 0.1635, 0.6972]], "relaxed_in": "r²SCAN+rVV10", "starting_structure": "a calculated one from the Alexandria database"}, "values": {"magnetic_order": "ferromagnetic", "kind_of_order_is_decided_in_this_method": false, "net_moment_μB_per_formula_unit": 9.0, "magnetisation_T": 0.28, "site_moments_μB": {"Pa": 1.01, "Np": 3.73, "Se1": -0.04, "Se2": -0.04}, "with_spin_orbit": {"sizes_of_spin_moments_μB": {"Pa": 0.93, "Np": 3.59}, "net_spin_moment_μB_per_formula_unit": 8.69}, "without_it_on_the_same_k_points": {"sizes_of_spin_moments_μB": {"Pa": 1.01, "Np": 3.73}, "net_spin_moment_μB_per_formula_unit": 9.0}, "list_of_orders": null}, "ground_state": {"method": "r²SCAN+rVV10", "program": "dft", "energy_above_hull_meV_per_atom": 15}, "notes_on_the_results": {"notes": ["The magnetic order is undecided, since the lowest states are too close to rank with confidence. One of them has opposed spins and no net moment, and the values are for another.", "This is the lowest state found from 17 collinear starts. With the full k-points, and relaxed only where that promised a gain, the best other state lies within 0.1 meV per Pa or Np atom of it. The gap depends on the order: in r²SCAN+rVV10 and on the same k-points, another state, with opposed spins and no net moment, has a gap that is 0.05 eV wider.", "The runs that ranked the magnetic orders may have filled the f orbitals differently, so the energies of the first, rougher runs aren't listed.", "A run with spin–orbit coupling can settle in several states, so it was started both afresh and from the saved density of a run without the coupling. The start from the density gives the values with the coupling, since it ended 99 meV per Pa or Np atom below the fresh start, which had a gap of 0.50 eV. These starts can't rule out a still lower state. Each run that read the density was on the DFT code, and its time includes a repeat of the run that saved it."]}}